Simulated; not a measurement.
{"formula": "Sc2Ni4Zn5", "space_group": "Fmmm", "property": "electric field gradients and quadrupole couplings", "method": {"name": "r²SCAN", "program": "our DFT code", "known_error": "In our tests on 74 crystals, 83 quadrupole couplings of various elements lay typically 10% from the measured ones, and within 25% four times in five, though small ones can be far off."}, "notes": ["The gradients are for atoms at rest. Vzz is the tensor's principal value of largest size. A coupling is the size of eQVzz/h, for the isotope's tabulated quadrupole moment Q (Stone, IAEA, INDC(NDS)-0833, 2021). A site's number counts its element's sites in the structure's order.", "The gradient at Ni is less sure than the known error says. In our repeats of gradients over 0.3 × 10²¹ V/m² that passed our other checks, our DFT code's and VASP's sizes differed by over a quarter at 17 of 48 sites of Ni and 12 of 44 of Ir, against 4% of all others."], "caution": "Some of these results are doubtful; see the notes after them.", "values": {"sites": {"Sc": {"Vzz_1e21_V_per_m2": 6.74, "asymmetry": 0.09, "Vzz_axis": "along c", "isotope": "45Sc", "quadrupole_coupling_size_MHz": 35.9, "highest_NQR_line_MHz": 7.68}, "Ni": {"Vzz_1e21_V_per_m2": 2.34, "asymmetry": 0.1, "isotope": "61Ni", "quadrupole_coupling_size_MHz": 9.17, "highest_NQR_line_MHz": 4.59}, "Zn1": {"Vzz_1e21_V_per_m2": 8.24, "asymmetry": 0.47, "isotope": "67Zn", "quadrupole_coupling_size_MHz": 24.3, "highest_NQR_line_MHz": 7.02}, "Zn2": {"Vzz_1e21_V_per_m2": 7.58, "asymmetry": 0.27, "isotope": "67Zn", "quadrupole_coupling_size_MHz": 22.4, "highest_NQR_line_MHz": 6.62}, "Zn3": {"Vzz_1e21_V_per_m2": 7.38, "asymmetry": 0.64, "isotope": "67Zn", "quadrupole_coupling_size_MHz": 21.8, "highest_NQR_line_MHz": 6.11}}}, "structure": {"cell": {"a": 4.953, "b": 8.251, "c": 15.792}, "sites": [["Sc", "8i", 0, 0, 0.3611], ["Ni", "16m", 0, 0.1627, 0.1273], ["Zn", "4a", 0, 0, 0], ["Zn", "8e", 0.25, 0.25, 0], ["Zn", "8f", 0.25, 0.25, 0.25]], "relaxed_in": "r²SCAN", "starting_structure": "a calculated one from the Alexandria database"}, "ground_state": {"method": "r²SCAN", "program": "our DFT code", "energy_above_hull_meV_per_atom": 105, "magnetic_order": "none"}, "notes_on_the_results": {"notes": ["At Ni, Zn1, Zn2 and Zn3, a coarser mesh of k-points may change the gradient by up to a quarter, or by 0.04 × 10²¹ V/m² where it is small."]}, "run_times": {"this_property": ["Our DFT code, r²SCAN single point with electric field gradients (11 atoms, 1,200 k-points): 34 s on 16 vCPUs (Intel Xeon).", "Our DFT code, r²SCAN single point with electric field gradients (11 atoms, 600 k-points): 86 s on 4 vCPUs (Intel Xeon).", "Together these used 15 vCPU-minutes."]}}